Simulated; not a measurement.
{"material": "amorphous SiO₂/largely crystalline HfO₂ with an oxide layer of 75% Gd and 25% Ra", "family": "dipole layers between amorphous silica and largely crystalline hafnia", "design": {"dopant": "Gd", "codopant": "Ra", "share": 25}, "added_cations_1e14_per_cm2": {"Gd": 5.44, "Ra": 1.81}, "method": "Learned potentials made this structure. NEP89 quenched the two films, and PET-MAD relaxed them, and then, with every mass set to 25 u, melted the middle of the stack at 5000 K, held it at 3200 K for 4.5 ps, cooled it to 1400 K in 9 ps and then to 100 K, and relaxed it. r²SCAN in VASP at 420 eV (PAW, Γ point, dipole correction) then relaxed it for up to 12 steps, towards 0.12 eV/Å. Atoms tagged 0 stayed where the potentials put them, and those tagged 2 moved as one body. A threshold shift is the vacuum step of a blank, which is the same stack with a layer of HfO₂, less this stack's. The learned potential is poor for open 4f shells, so it melted Y in place of Gd, and only the DFT relaxation tells the two apart. There Gd is trivalent, with its 4f electrons held in the core, so their levels are left out of the gap. Our DFT code has no PAW file of Eu, Gd or Yb with 4f in the core, so VASP calculated these cells. The undoped ones are our DFT code's.", "check_against_measurements": "This method missed its check: for six elements, differences between mean shifts were 0.32 V off, where 0.25 was allowed and predicting no change gives 0.44. That supports a large change's direction, and not its size. The other quantities are unchecked. Measured with Gd alone, in other stacks: about −0.35 V from a cap of unknown dose, though +0.11 V without the gate's silicon overlayer (Caraveo-Frescas et al., Applied Physics Letters, 2012). No measured shift was compared for Ra.", "limits": "There is no silicon channel, gate metal or fixed charge, and the layer was put at the interface by hand. The potentials have no explicit long-range electrostatics. PET-MAD's energies favour large dipoles more than r²SCAN's do, so it probably exaggerates differences between layers. The slab's free faces can set its gap. The melt's height is fixed by an assumed volume for each oxide, which the added thickness mostly repeats.", "note": "This is one small glass. Its step scatters from glass to glass by 0.6 to 1.2 V, depending on the layer, so only the mean of many is a prediction. A state's shares are of its weight inside VASP's PAW spheres, and another division would give other shares.", "zero_of_the_shifts": "The blank only adds HfO₂ to HfO₂, which should shift nothing, yet its vacuum step lies 0.26 ± 0.05 V from that of the stack with no layer, for an unknown cause. So the zero of these shifts is unsure by about that much, and those from the blank were mostly more negative than the measured ones.", "threshold_shift_of_all_cells_V": {"mean": -0.665, "standard_error": 0.073, "cells": 128, "mean_from_the_stack_with_no_layer": -0.4}, "r2SCAN": {"vacuum_step_hafnia_less_silica_eV": -0.747, "slab_gap_eV": 4.366, "highest_filled_state_shares": {"O": 0.94, "Si": 0.0, "Hf": 0.06, "Gd": 0.0, "Ra": 0.0}, "lowest_empty_state_shares": {"O": 0.18, "Si": 0.0, "Hf": 0.62, "Gd": 0.19, "Ra": 0.01}, "threshold_shift_V": -1.083, "largest_force_left_eV_per_angstrom": 0.131, "dopants": {"Gd": {"effective_coordination_number": 5.58, "oxygen_bond_angstrom": 2.325, "share_of_its_oxygens_on_Si": 0.48, "share_of_its_oxygens_on_Hf": 0.67}, "Ra": {"effective_coordination_number": 7.22, "oxygen_bond_angstrom": 2.969, "share_of_its_oxygens_on_Si": 0.2, "share_of_its_oxygens_on_Hf": 0.87}}, "Si_O_Si_bridges": 41, "oxygens_on_one_Si": 14, "O_O_bonds": 0}, "structure_from_the_learned_potentials": {"cell_angstrom": [10.5, 10.5, 29.0], "elements": "O O Si O O Si O O O O Si Si O Si O O Si Si Si O Si O O O Si Si O O O O Si Si O O O O Si O O O O O Si O Si Si O Si O O O O Si O O O O O O O O Si O Si Si Si O O Si O O O O O Hf O O O O O O Hf Hf Hf Hf O Hf Hf O O O O O O O Hf O Hf O O O O O O Hf O Hf Hf O O Hf O Hf O O O O O Hf Hf Hf O O Hf O O O Hf O O O Hf Hf O O Hf O O O O Hf Hf O O O O Gd Gd O O Gd Ra Gd O Gd O O O O Gd O Ra O", "tags": "1001110011011110011100101001010001101000000101000011000101100111111101012112212121111221111122222121122112221122212211111111222211122122121122221111111111111111111", "positions_angstrom": [[2.042, 6.996, 10.05], [4.109, 6.675, 7.225], [1.584, 4.051, 7.748], [1.042, 0.754, 12.074], [4.071, 1.729, 14.96], [1.298, 5.557, 10.382], [2.352, 7.379, 5.472], [8.678, 5.124, 7.365], [2.068, 1.084, 9.589], [8.727, 3.335, 9.436], [1.629, 8.667, 6.192], [8.242, 9.495, 15.42], [6.402, 8.502, 11.956], [1.984, 8.492, 9.401], [8.452, 10.176, 12.358], [1.655, 8.47, 7.818], [7.398, 9.168, 8.281], [5.469, 7.25, 12.397], [0.832, 0.466, 10.507], [5.239, 1.88, 12.494], [3.836, 0.393, 6.05], [2.869, 3.189, 7.28], [4.038, 4.13, 13.741], [0.127, 3.354, 7.584], [4.786, 2.694, 13.878], [7.943, 5.652, 6.001], [7.91, 9.407, 5.181], [0.847, 9.352, 10.197], [6.96, 10.434, 7.361], [1.604, 5.026, 11.888], [5.672, 6.67, 7.644], [6.789, 10.482, 5.74], [5.194, 10.15, 5.5], [3.388, 9.348, 9.547], [8.832, 7.7, 11.474], [5.534, 3.272, 6.406], [8.966, 6.104, 11.242], [0.074, 8.82, 5.704], [6.182, 8.06, 8.34], [6.534, 6.389, 6.313], [7.602, 4.289, 5.129], [2.514, 9.981, 5.798], [3.943, 3.288, 6.05], [4.704, 1.173, 10.05], [9.007, 8.393, 5.907], [7.866, 9.024, 11.412], [3.984, 0.674, 7.655], [2.973, 6.073, 6.219], [8.116, 2.613, 7.032], [3.692, 1.853, 5.296], [9.236, 2.624, 12.017], [1.753, 4.417, 9.332], [9.042, 3.619, 7.879], [3.614, 4.779, 5.396], [7.008, 1.477, 5.096], [4.074, 7.745, 13.046], [8.846, 6.849, 5.354], [10.186, 5.799, 10.229], [7.225, 1.697, 10.848], [8.65, 8.45, 7.505], [5.913, 5.393, 8.613], [3.525, 0.45, 9.193], [9.896, 1.075, 9.986], [8.817, 2.155, 10.536], [5.642, 2.139, 10.906], [6.057, 5.22, 10.232], [7.586, 5.467, 10.706], [5.551, 3.704, 10.548], [7.038, 2.917, 5.866], [7.723, 9.492, 9.833], [1.665, 5.462, 6.97], [5.162, 6.271, 11.097], [0.558, 6.021, 23.898], [4.54, 7.385, 18.12], [8.341, 4.55, 19.777], [8.198, 7.763, 21.889], [5.478, 0.767, 22.084], [4.17, 2.433, 20.218], [8.243, 2.511, 23.844], [4.114, 9.671, 20.187], [0.553, 2.522, 23.903], [8.152, 7.026, 16.984], [3.474, 7.795, 19.679], [5.614, 5.515, 18.245], [9.908, 6.526, 14.291], [0.551, 9.524, 23.904], [6.951, 4.262, 23.471], [3.014, 4.26, 19.798], [1.821, 8.637, 19.035], [1.846, 5.907, 19.156], [3.696, 5.99, 15.497], [1.476, 3.234, 17.072], [8.199, 4.26, 21.886], [8.243, 9.508, 23.85], [5.478, 4.267, 22.081], [1.7, 7.773, 23.475], [0.228, 0.769, 22.087], [2.875, 0.914, 19.61], [2.948, 7.778, 21.888], [9.676, 5.98, 20.32], [1.268, 1.792, 14.624], [8.198, 0.759, 21.891], [5.478, 7.77, 22.083], [7.964, 9.146, 17.039], [8.375, 3.516, 16.383], [0.226, 7.772, 22.088], [4.363, 2.518, 22.37], [6.949, 7.763, 23.474], [2.15, 10.072, 15.807], [8.476, 7.931, 14.926], [1.698, 0.772, 23.478], [8.248, 6.007, 23.844], [9.614, 2.516, 22.373], [1.673, 2.733, 19.855], [5.802, 2.515, 23.898], [2.994, 9.524, 23.849], [6.481, 4.174, 16.714], [6.522, 3.955, 19.348], [0.098, 2.604, 18.537], [5.542, 5.167, 15.024], [2.48, 1.495, 16.233], [1.146, 0.836, 18.26], [10.127, 7.501, 17.622], [0.19, 7.528, 19.555], [2.949, 4.27, 21.885], [2.999, 6.022, 23.839], [2.996, 2.525, 23.847], [9.616, 6.016, 22.372], [3.758, 0.972, 17.864], [7.063, 10.395, 14.84], [4.361, 5.892, 20.232], [9.612, 9.519, 22.376], [6.947, 0.762, 23.476], [9.011, 1.734, 17.48], [5.805, 6.016, 23.895], [4.366, 6.019, 22.367], [6.229, 6.608, 16.406], [0.228, 4.267, 22.087], [9.034, 2.806, 14.676], [9.426, 4.256, 18.016], [1.703, 4.27, 23.473], [4.361, 9.519, 22.374], [5.801, 9.515, 23.902], [2.949, 0.776, 21.892], [9.313, 2.721, 20.161], [9.368, 5.495, 12.715], [10.197, 9.888, 17.644], [7.7, 1.514, 13.378], [6.282, 3.192, 14.363], [9.718, 10.164, 15.393], [2.072, 5.309, 16.855], [6.755, 1.215, 19.438], [0.898, 10.125, 13.969], [7.514, 6.269, 18.718], [0.341, 3.285, 13.391], [6.176, 6.308, 13.549], [9.754, 9.247, 19.833], [3.857, 4.469, 17.964], [8.837, 5.502, 15.793], [2.615, 6.164, 13.478], [0.917, 5.2, 14.769], [4.635, 8.959, 15.841], [0.912, 7.772, 13.873]]}, "structure_after_r2SCAN": {"cell_angstrom": [10.5, 10.5, 29.0], "elements": "O O Si O O Si O O O O Si Si O Si O O Si Si Si O Si O O O Si Si O O O O Si Si O O O O Si O O O O O Si O Si Si O Si O O O O Si O O O O O O O O Si O Si Si Si O O Si O O O O O Hf O O O O O O Hf Hf Hf Hf O Hf Hf O O O O O O O Hf O Hf O O O O O O Hf O Hf Hf O O Hf O Hf O O O O O Hf Hf Hf O O Hf O O O Hf O O O Hf Hf O O Hf O O O O Hf Hf O O O O Gd Gd O O Gd Ra Gd O Gd O O O O Gd O Ra O", "tags": "1001110011011110011100101001010001101000000101000011000101100111111101012112212121111221111122222121122112221122212211111111222211122122121122221111111111111111111", "positions_angstrom": [[2.064, 7.066, 10.06], [4.109, 6.675, 7.225], [1.584, 4.051, 7.748], [1.074, 1.036, 11.918], [4.19, 1.759, 14.857], [1.337, 5.603, 10.315], [2.352, 7.379, 5.472], [8.678, 5.124, 7.365], [2.057, 1.149, 9.456], [8.686, 3.394, 9.422], [1.629, 8.667, 6.192], [8.328, 9.63, 15.197], [6.575, 8.557, 11.843], [1.987, 8.557, 9.402], [8.655, 10.238, 12.262], [1.655, 8.47, 7.818], [7.398, 9.168, 8.281], [5.598, 7.364, 12.302], [0.827, 0.584, 10.398], [5.271, 1.899, 12.436], [3.836, 0.393, 6.05], [2.869, 3.189, 7.28], [4.105, 4.196, 13.669], [0.127, 3.354, 7.584], [4.86, 2.761, 13.796], [7.943, 5.652, 6.001], [7.91, 9.407, 5.181], [0.868, 9.448, 10.198], [6.96, 10.434, 7.361], [1.667, 5.05, 11.795], [5.672, 6.67, 7.644], [6.789, 10.482, 5.74], [5.194, 10.15, 5.5], [3.387, 9.411, 9.569], [9.0, 7.752, 11.392], [5.534, 3.272, 6.406], [9.037, 6.152, 11.144], [0.074, 8.82, 5.704], [6.182, 8.06, 8.34], [6.534, 6.389, 6.313], [7.602, 4.289, 5.129], [2.514, 9.981, 5.798], [3.943, 3.288, 6.05], [4.694, 1.263, 10.009], [9.007, 8.393, 5.907], [8.04, 9.083, 11.346], [3.984, 0.674, 7.655], [2.973, 6.073, 6.219], [8.116, 2.613, 7.032], [3.692, 1.853, 5.296], [9.276, 2.689, 11.916], [1.818, 4.445, 9.303], [9.042, 3.619, 7.879], [3.614, 4.779, 5.396], [7.008, 1.477, 5.096], [4.254, 7.955, 12.956], [8.846, 6.849, 5.354], [10.232, 5.811, 10.107], [7.246, 1.688, 10.788], [8.65, 8.45, 7.505], [5.913, 5.393, 8.613], [3.528, 0.503, 9.182], [9.883, 1.133, 9.851], [8.812, 2.179, 10.475], [5.679, 2.172, 10.876], [6.09, 5.272, 10.225], [7.623, 5.591, 10.632], [5.639, 3.754, 10.578], [7.038, 2.917, 5.866], [7.818, 9.535, 9.781], [1.665, 5.462, 6.97], [5.178, 6.345, 11.048], [0.892, 6.291, 23.611], [4.885, 7.644, 17.923], [8.656, 4.788, 19.534], [8.532, 8.032, 21.602], [5.812, 1.037, 21.797], [4.482, 2.694, 19.946], [8.577, 2.78, 23.556], [4.401, 9.913, 19.931], [0.887, 2.791, 23.616], [8.379, 7.244, 16.776], [3.75, 8.026, 19.417], [5.9, 5.742, 18.05], [10.071, 6.639, 14.081], [0.885, 9.794, 23.617], [7.284, 4.532, 23.184], [3.335, 4.493, 19.543], [2.127, 8.851, 18.697], [2.173, 6.175, 18.964], [3.881, 6.194, 15.286], [1.727, 3.39, 16.832], [8.532, 4.529, 21.598], [8.577, 9.777, 23.562], [5.812, 4.537, 21.794], [2.034, 8.042, 23.188], [0.562, 1.039, 21.8], [3.196, 1.163, 19.366], [3.282, 8.048, 21.601], [9.973, 6.246, 20.049], [1.455, 1.898, 14.445], [8.532, 1.028, 21.604], [5.812, 8.04, 21.796], [8.163, 9.31, 16.822], [8.653, 3.74, 16.246], [0.56, 8.041, 21.801], [4.696, 2.787, 22.083], [7.283, 8.032, 23.186], [1.964, 10.203, 15.778], [8.702, 8.094, 14.707], [2.032, 1.042, 23.191], [8.582, 6.276, 23.557], [9.948, 2.786, 22.085], [1.987, 3.007, 19.592], [6.136, 2.785, 23.611], [3.328, 9.793, 23.561], [6.763, 4.344, 16.49], [6.86, 4.179, 19.095], [0.366, 2.797, 18.352], [5.693, 5.272, 14.886], [2.584, 1.615, 16.103], [1.437, 1.065, 18.092], [10.367, 7.7, 17.394], [0.491, 7.795, 19.306], [3.283, 4.54, 21.598], [3.333, 6.292, 23.552], [3.33, 2.795, 23.559], [9.95, 6.286, 22.084], [4.01, 1.139, 17.605], [7.046, 10.404, 14.653], [4.693, 6.126, 19.966], [9.946, 9.788, 22.088], [7.281, 1.032, 23.188], [9.294, 1.967, 17.281], [6.139, 6.285, 23.608], [4.7, 6.288, 22.079], [6.469, 6.74, 16.183], [0.562, 4.536, 21.8], [9.189, 3.011, 14.532], [9.794, 4.486, 17.81], [2.037, 4.539, 23.186], [4.695, 9.789, 22.086], [6.134, 9.785, 23.614], [3.283, 1.046, 21.604], [9.63, 2.972, 19.945], [9.457, 5.522, 12.591], [10.566, 10.079, 17.271], [7.835, 1.616, 13.37], [6.358, 3.29, 14.216], [9.692, 10.491, 15.052], [2.242, 5.508, 16.646], [7.036, 1.349, 19.177], [0.937, 10.249, 13.745], [7.79, 6.493, 18.499], [0.524, 3.373, 13.172], [6.315, 6.36, 13.388], [10.115, 9.513, 19.601], [4.148, 4.715, 17.706], [9.084, 5.709, 15.633], [2.783, 6.315, 13.274], [1.079, 5.368, 14.574], [4.758, 9.086, 15.633], [1.058, 7.894, 13.638]]}, "run_times": ["melt and quench of 2 cells with the learned potential PET-MAD, 64 runs (163 atoms): 2,218 to 5,334 s each on 4 vCPUs (AMD EPYC, Intel Xeon).", "r²SCAN relaxation in VASP, 128 runs (163 atoms): 1,166 to 4,806 s each on 16 vCPUs (AMD EPYC, Intel Xeon).", "HSE06 single point in VASP, 4 runs (163 atoms): 1,309 to 2,585 s each on 16 vCPUs (AMD EPYC, Intel Xeon)."]}